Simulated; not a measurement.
{"material": "amorphous SiO₂/largely crystalline HfO₂ with an oxide layer of 50% Ho and 50% W", "family": "dipole layers between amorphous silica and largely crystalline hafnia", "design": {"dopant": "W", "codopant": "Ho", "share": 50}, "added_cations_1e14_per_cm2": {"Ho": 3.63, "W": 3.63}, "method": "Learned potentials made this structure. NEP89 quenched the two films, and PET-MAD relaxed them, and then, with every mass set to 25 u, melted the middle of the stack at 5000 K, held it at 3200 K for 4.5 ps, cooled it to 1400 K in 9 ps and then to 100 K, and relaxed it. r²SCAN in our DFT code at 500 eV (PAW, Γ point, dipole correction) then relaxed it for up to 12 steps, towards 0.12 eV/Å. Atoms tagged 0 stayed where the potentials put them, and those tagged 2 moved as one body. The undoped stacks' and crystalline oxides' values were calculated beforehand in our DFT code, with the same PAW files. A threshold shift is the vacuum step of a blank, which is the same stack with a layer of HfO₂, less this stack's. The learned potential is poor for open 4f shells, so it melted Y in place of Ho, and only the DFT relaxation tells the two apart. There Ho is trivalent, with its 4f electrons held in the core, so their levels are left out of the gap.", "check_against_measurements": "This method missed its check: for six elements, differences between mean shifts were 0.32 V off, where 0.25 was allowed and predicting no change gives 0.44. That supports a large change's direction, and not its size. The other quantities are unchecked. No measured shift was compared for Ho. No measured shift was compared for W.", "limits": "There is no silicon channel, gate metal or fixed charge, and the layer was put at the interface by hand. The potentials have no explicit long-range electrostatics. PET-MAD's energies favour large dipoles more than r²SCAN's do, so it probably exaggerates differences between layers. The slab's free faces can set its gap. The melt's height is fixed by an assumed volume for each oxide, which the added thickness mostly repeats.", "note": "This is one small glass. Its step scatters from glass to glass by 0.6 to 1.2 V, depending on the layer, so only the mean of many is a prediction. A state's shares are as our DFT code divides it among the atoms, and another division would give other shares.", "caution": "Some of these results are doubtful; see the notes after them.", "zero_of_the_shifts": "The blank only adds HfO₂ to HfO₂, which should shift nothing, yet its vacuum step lies 0.26 ± 0.05 V from that of the stack with no layer, for an unknown cause. So the zero of these shifts is unsure by about that much, and those from the blank were mostly more negative than the measured ones. This layer's mean shift is negative from the blank and positive from the stack with no layer, so the calculation doesn't show which way it moves a threshold.", "threshold_shift_of_all_cells_V": {"mean": -0.226, "standard_error": 0.082, "cells": 126, "mean_from_the_stack_with_no_layer": 0.037}, "r2SCAN": {"vacuum_step_hafnia_less_silica_eV": -2.059, "slab_gap_eV": 2.547, "highest_filled_state_shares": {"O": 0.95, "Si": 0.02, "Hf": 0.0, "Ho": 0.02, "W": 0.0}, "lowest_empty_state_shares": {"O": 0.4, "Si": 0.0, "Hf": 0.07, "Ho": 0.0, "W": 0.53}, "threshold_shift_V": 0.219, "largest_force_left_eV_per_angstrom": 0.078, "dopants": {"Ho": {"effective_coordination_number": 5.12, "oxygen_bond_angstrom": 2.215, "share_of_its_oxygens_on_Si": 0.32, "share_of_its_oxygens_on_Hf": 0.5}, "W": {"effective_coordination_number": 4.89, "oxygen_bond_angstrom": 1.85, "share_of_its_oxygens_on_Si": 0.1, "share_of_its_oxygens_on_Hf": 0.62}}, "Si_O_Si_bridges": 44, "oxygens_on_one_Si": 8, "O_O_bonds": 0}, "structure_from_the_learned_potentials": {"cell_angstrom": [10.5, 10.5, 30.0], "elements": "O Si O Si O O Si Si O Si O Si O O O O Si O O O O Si Si O O O Si O O O O O Si O O O O Si O O O O Si O O Si Si Si O O O Si O O Si O O O O O O Si Si O O O O O Si Si Si Si O Hf O O Hf O O O Hf Hf O O O Hf O Hf O Hf O O Hf O O O O Hf O O O O O Hf Hf O O Hf Hf O O Hf Hf O Hf O O Hf O O O O O O O O Hf O Hf O Hf O O O O O O Hf O O O Hf Hf Hf O O Ho W O Ho O Ho O O W Ho O O O O W O O O O O O O O W", "tags": "00111000011111000101011110011001010101110110101111110011011000000000001111222222211212111121222212111111212122222222212111122221112212121111211111111111111111111111111111", "positions_angstrom": [[10.264, 2.8, 5.562], [2.263, 7.018, 7.107], [4.359, 7.65, 13.715], [0.014, 0.845, 15.628], [4.118, 7.329, 11.052], [3.798, 2.827, 8.352], [10.419, 5.594, 7.602], [8.931, 3.667, 6.071], [3.517, 6.931, 6.104], [5.174, 7.521, 12.311], [6.044, 2.242, 9.587], [4.403, 2.37, 9.807], [7.929, 4.243, 11.803], [4.339, 0.761, 10.235], [2.628, 7.058, 8.687], [5.298, 7.05, 7.928], [6.586, 6.3, 8.52], [0.718, 2.216, 16.172], [7.691, 7.498, 8.585], [8.654, 6.563, 10.784], [1.378, 5.684, 6.924], [0.521, 1.228, 12.586], [7.317, 9.846, 12.212], [9.157, 2.584, 10.091], [0.506, 0.15, 11.352], [4.754, 1.205, 6.41], [3.985, 2.627, 6.747], [7.148, 0.034, 10.692], [0.321, 0.414, 14.034], [5.816, 10.239, 8.381], [1.142, 0.468, 6.193], [7.152, 0.451, 13.349], [9.658, 3.0, 8.632], [8.663, 9.022, 12.568], [2.437, 2.69, 6.199], [4.219, 3.126, 13.654], [10.167, 6.987, 8.379], [7.345, 5.681, 11.277], [3.744, 3.224, 11.02], [6.001, 8.868, 12.11], [7.506, 3.908, 5.285], [1.778, 8.552, 10.72], [5.951, 0.579, 9.775], [3.308, 9.922, 7.503], [0.028, 4.377, 11.533], [5.055, 7.336, 6.34], [0.645, 9.553, 10.12], [9.052, 7.475, 9.479], [6.421, 5.57, 9.945], [9.726, 2.212, 12.567], [9.68, 8.857, 10.012], [1.134, 5.405, 12.095], [1.452, 8.335, 6.599], [1.031, 9.946, 8.599], [2.677, 7.242, 10.296], [1.964, 1.957, 12.577], [5.306, 8.948, 6.117], [1.881, 5.941, 10.772], [6.31, 6.315, 12.358], [5.923, 6.235, 5.475], [10.247, 4.506, 8.785], [1.723, 9.815, 7.177], [6.281, 4.722, 6.046], [6.855, 5.044, 7.535], [4.933, 3.802, 6.118], [8.547, 2.899, 7.454], [9.44, 5.187, 6.381], [0.447, 2.175, 8.047], [0.943, 2.064, 6.478], [4.836, 10.209, 7.075], [3.051, 3.179, 12.498], [9.284, 3.383, 11.512], [9.789, 7.094, 18.178], [0.454, 3.879, 19.436], [0.439, 6.221, 24.652], [0.433, 8.663, 24.713], [9.188, 2.275, 24.29], [2.184, 6.27, 22.693], [3.934, 6.22, 24.65], [2.185, 1.022, 22.709], [2.184, 7.516, 24.282], [3.342, 6.174, 17.338], [9.15, 10.09, 19.1], [9.185, 8.995, 22.9], [3.911, 7.714, 20.828], [5.687, 2.275, 24.291], [3.812, 2.332, 20.773], [5.675, 1.291, 20.664], [3.957, 2.557, 17.476], [3.956, 9.2, 19.271], [5.682, 6.274, 22.692], [7.591, 2.33, 20.872], [0.438, 4.857, 23.175], [2.185, 3.74, 22.894], [7.436, 8.663, 24.715], [0.436, 3.419, 24.71], [7.632, 7.539, 20.246], [9.185, 7.518, 24.283], [7.368, 10.366, 21.008], [4.782, 5.496, 18.693], [9.11, 4.882, 19.778], [5.8, 2.992, 19.419], [3.927, 5.101, 21.025], [9.362, 6.676, 20.612], [3.935, 10.109, 23.191], [0.335, 2.37, 20.841], [9.188, 6.27, 22.696], [2.27, 6.513, 20.55], [7.437, 10.111, 23.193], [5.687, 3.745, 22.896], [7.437, 0.977, 24.668], [2.186, 2.272, 24.291], [0.435, 10.109, 23.192], [9.189, 3.741, 22.892], [7.439, 4.857, 23.172], [0.439, 0.976, 24.668], [3.934, 8.661, 24.711], [7.206, 9.275, 18.949], [3.937, 0.975, 24.667], [6.963, 4.968, 20.836], [3.923, 10.351, 21.028], [0.639, 5.17, 21.047], [1.959, 2.481, 18.919], [5.687, 8.999, 22.904], [7.439, 3.42, 24.706], [5.686, 1.026, 22.709], [5.685, 7.517, 24.282], [0.723, 10.313, 16.683], [5.543, 6.514, 20.396], [2.146, 8.965, 14.537], [3.935, 4.856, 23.174], [2.184, 8.995, 22.9], [0.545, 7.7, 20.475], [9.186, 1.022, 22.71], [1.542, 6.269, 16.35], [7.434, 6.222, 24.646], [3.155, 1.596, 15.36], [2.045, 1.197, 20.654], [2.225, 10.455, 19.02], [5.553, 8.002, 18.96], [3.935, 3.418, 24.707], [9.229, 0.997, 20.573], [2.394, 1.132, 17.202], [3.842, 3.674, 19.28], [2.266, 4.528, 12.874], [5.583, 0.091, 19.054], [10.494, 8.493, 13.52], [4.352, 2.947, 15.526], [6.05, 2.429, 15.686], [9.102, 3.268, 16.59], [8.94, 1.143, 15.801], [6.88, 0.305, 15.408], [7.259, 9.434, 17.056], [10.484, 4.558, 17.605], [3.785, 8.834, 15.152], [0.493, 9.038, 18.6], [2.565, 7.674, 18.664], [0.451, 10.369, 21.069], [9.969, 7.819, 15.578], [2.228, 5.059, 19.001], [7.594, 3.714, 19.53], [7.408, 4.133, 17.812], [3.936, 4.641, 16.026], [0.543, 6.564, 12.991], [4.318, 7.49, 16.315], [9.202, 5.229, 15.561], [9.107, 2.53, 18.916], [4.885, 10.112, 14.652], [3.505, 9.86, 16.922], [10.242, 6.324, 16.543]]}, "structure_after_r2SCAN": {"cell_angstrom": [10.5, 10.5, 30.0], "elements": "O Si O Si O O Si Si O Si O Si O O O O Si O O O O Si Si O O O Si O O O O O Si O O O O Si O O O O Si O O Si Si Si O O O Si O O Si O O O O O O Si Si O O O O O Si Si Si Si O Hf O O Hf O O O Hf Hf O O O Hf O Hf O Hf O O Hf O O O O Hf O O O O O Hf Hf O O Hf Hf O O Hf Hf O Hf O O Hf O O O O O O O O Hf O Hf O Hf O O O O O O Hf O O O Hf Hf Hf O O Ho W O Ho O Ho O O W Ho O O O O W O O O O O O O O W", "tags": "00111000011111000101011110011001010101110110101111110011011000000000001111222222211212111121222212111111212122222222212111122221112212121111211111111111111111111111111111", "positions_angstrom": [[10.264, 2.8, 5.562], [2.263, 7.018, 7.107], [4.211, 7.458, 13.595], [-0.37, 0.631, 15.443], [4.068, 7.196, 10.98], [3.798, 2.827, 8.352], [10.419, 5.594, 7.602], [8.931, 3.667, 6.071], [3.517, 6.931, 6.104], [5.096, 7.417, 12.23], [5.998, 2.239, 9.644], [4.349, 2.343, 9.799], [7.871, 4.212, 11.794], [4.283, 0.734, 10.209], [2.628, 7.058, 8.687], [5.298, 7.05, 7.928], [6.586, 6.3, 8.52], [0.357, 1.963, 16.018], [7.691, 7.498, 8.585], [8.648, 6.508, 10.768], [1.378, 5.684, 6.924], [0.35, 1.162, 12.512], [7.152, 9.786, 12.157], [9.102, 2.558, 10.06], [0.406, 0.162, 11.244], [4.754, 1.205, 6.41], [3.985, 2.627, 6.747], [7.083, -0.024, 10.657], [0.081, 0.258, 13.881], [5.816, 10.239, 8.381], [1.142, 0.468, 6.193], [6.91, 0.401, 13.262], [9.658, 3.0, 8.632], [8.47, 8.948, 12.534], [2.437, 2.69, 6.199], [4.086, 2.881, 13.507], [10.167, 6.987, 8.379], [7.323, 5.654, 11.262], [3.586, 3.187, 10.946], [5.838, 8.81, 12.046], [7.506, 3.908, 5.285], [1.757, 8.542, 10.721], [5.898, 0.575, 9.768], [3.308, 9.922, 7.503], [-0.015, 4.266, 11.516], [5.055, 7.336, 6.34], [0.622, 9.525, 10.093], [9.046, 7.444, 9.475], [6.397, 5.568, 9.937], [9.55, 2.143, 12.55], [9.668, 8.813, 10.03], [1.041, 5.344, 12.073], [1.452, 8.335, 6.599], [1.031, 9.946, 8.599], [2.606, 7.204, 10.284], [1.767, 1.931, 12.523], [5.306, 8.948, 6.117], [1.744, 5.944, 10.758], [6.288, 6.284, 12.345], [5.923, 6.235, 5.475], [10.247, 4.506, 8.785], [1.723, 9.815, 7.177], [6.281, 4.722, 6.046], [6.855, 5.044, 7.535], [4.933, 3.802, 6.118], [8.547, 2.899, 7.454], [9.44, 5.187, 6.381], [0.447, 2.175, 8.047], [0.943, 2.064, 6.478], [4.836, 10.209, 7.075], [2.892, 3.101, 12.407], [9.201, 3.331, 11.488], [9.337, 6.76, 17.945], [-0.041, 3.555, 19.061], [-0.071, 5.857, 24.274], [-0.076, 8.299, 24.336], [8.679, 1.911, 23.913], [1.675, 5.906, 22.316], [3.425, 5.856, 24.273], [1.676, 0.659, 22.332], [1.675, 7.152, 23.905], [2.848, 5.841, 17.011], [8.661, 9.763, 18.751], [8.675, 8.631, 22.523], [3.409, 7.368, 20.464], [5.178, 1.911, 23.914], [3.332, 1.988, 20.47], [5.181, 0.932, 20.293], [3.555, 2.24, 17.249], [3.479, 8.878, 18.866], [5.173, 5.91, 22.315], [7.092, 1.978, 20.525], [-0.072, 4.494, 22.798], [1.676, 3.377, 22.516], [6.927, 8.299, 24.338], [-0.074, 3.056, 24.332], [7.142, 7.185, 19.913], [8.676, 7.155, 23.906], [6.866, 10.007, 20.649], [4.279, 5.191, 18.39], [8.612, 4.495, 19.524], [5.306, 2.664, 19.087], [3.412, 4.755, 20.684], [8.888, 6.339, 20.218], [3.426, 9.745, 22.814], [-0.189, 2.029, 20.447], [8.679, 5.907, 22.319], [1.763, 6.203, 20.187], [6.927, 9.747, 22.816], [5.178, 3.381, 22.519], [6.928, 0.614, 24.291], [1.677, 1.909, 23.914], [-0.074, 9.746, 22.815], [8.68, 3.377, 22.514], [6.93, 4.493, 22.795], [-0.07, 0.612, 24.29], [3.424, 8.297, 24.334], [6.734, 8.906, 18.615], [3.428, 0.611, 24.289], [6.441, 4.624, 20.496], [3.453, 10.004, 20.644], [0.159, 4.834, 20.667], [1.515, 2.188, 18.622], [5.177, 8.635, 22.526], [6.93, 3.056, 24.329], [5.177, 0.663, 22.332], [5.176, 7.153, 23.905], [0.29, 10.016, 16.427], [5.05, 6.198, 20.051], [1.898, 8.781, 14.281], [3.426, 4.493, 22.797], [1.675, 8.632, 22.523], [0.065, 7.387, 20.183], [8.677, 0.658, 22.333], [1.052, 5.884, 16.016], [6.924, 5.858, 24.269], [2.829, 1.343, 15.114], [1.55, 0.874, 20.304], [1.737, 10.148, 18.692], [5.073, 7.678, 18.627], [3.426, 3.054, 24.33], [8.723, 0.666, 20.2], [1.985, 0.875, 16.923], [3.353, 3.373, 19.019], [2.206, 4.489, 12.836], [5.138, -0.234, 18.664], [10.264, 8.356, 13.459], [4.072, 2.642, 15.359], [5.776, 2.133, 15.621], [8.504, 3.055, 16.244], [8.565, 0.935, 15.575], [6.563, 0.039, 15.264], [6.872, 8.998, 16.729], [9.915, 4.261, 17.279], [3.507, 8.609, 14.954], [0.018, 8.745, 18.328], [2.04, 7.368, 18.318], [-0.047, 10.026, 20.681], [9.577, 7.616, 15.41], [1.728, 4.741, 18.63], [7.081, 3.382, 19.194], [6.912, 3.93, 17.51], [3.577, 4.331, 15.777], [0.381, 6.445, 12.989], [3.864, 7.207, 16.121], [8.692, 5.018, 15.238], [8.556, 2.209, 18.52], [4.59, 9.921, 14.518], [3.123, 9.576, 16.711], [9.763, 6.039, 16.255]]}, "notes_on_the_results": {"known_limit": "Where our DFT code holds a lanthanide's 4f shell in the core, it uses pslibrary's PAW files with an added f projector. That projector was set by agreement with VASP, so a repeat in VASP isn't wholly independent. "}, "run_times": ["melt and quench of 2 cells with the learned potential PET-MAD, 64 runs (170 atoms): 2,266 to 6,085 s each on 4 vCPUs (AMD EPYC, Intel Xeon).", "r²SCAN relaxation in our DFT code, 127 runs (170 atoms): 151 to 2,371 s each on 16 vCPUs (AMD EPYC, Intel Xeon).", "HSE06 single point in our DFT code, 4 runs (170 atoms): 523 to 592 s each on 16 vCPUs (AMD EPYC)."]}